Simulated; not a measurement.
{"subject": "Diffusion of one Zr adatom on fcc Co(111)", "series": ["Adatoms on fcc Co(111), in which the adatom changes", "Zr adatoms on metals' close-packed faces, in which the substrate's metal changes"], "substrate": "The cell has Co₆₄ and one adatom, in 10.06 × 10.06 Å at 60°, and is 21.9 Å high. It was cut from the fcc crystal (a = 3.557 Å in RPBE), with close-packed rows along x, and its lowest 32 atoms are held. In RPBE the slab's moments of over 0.3 μB are all parallel. The clean slab was relaxed in each semilocal method, also from one random shake, which found nothing lower by over 0.02 eV. No other reconstruction was tried, whatever the real face does.", "method": {"RPBE": "Plane-wave PAW in the DFT code, with a cutoff of 420 eV (the middle of a smooth one), 3 × 3 k-points centred on Γ, Gaussian smearing of 0.15 eV extrapolated to zero, and a dipole correction. Spin is collinear, with a free moment. Each site and saddle is converged to 0.03 eV/Å on DFT's own forces, and each saddle's DFT curvature along its path is negative or nearly zero, unless a doubt says otherwise. Forces had an SCF tolerance of 1e-6 eV an atom, which is looser than the default. Each energy had the default, and the program's search for lower electronic states. In a magnetic slab that search keeps the order of the slab's moments.", "r²SCAN+rVV10": "Converged in the same way at its own lattice constant (-1.5%), with a cutoff of 510 eV. Its points began at RPBE's, and it had no search of its own for other sites or paths.", "search": "The learned potential PET-OMat-S v1.0.0, corrected to this case's 11 RPBE points, proposed the structures. From 6 unlike places it found 2 sites and traced 2 paths between sites, and 4 exchanges with one surface atom, of which DFT followed the lowest if it came within about 0.6 eV of the hops. Every energy here is DFT's, but which sites a saddle joins, and the stability of each point in other directions, rest on that corrected potential. An exchange that DFT didn't follow can still end far below the adatom's lowest site.", "left_out": "The energies have no zero-point or thermal part, and no spin–orbit coupling. The cell is neutral, and the surface has no defects but those named."}, "known_errors": ["Against 87 measured barriers on flat faces, mostly of metals, r²SCAN+rVV10's median error is 26% (0.08 eV), more often too high than too low, which misses our mark of 20%. Between cases that share an adatom or a substrate and differ by over 0.1 eV, it has the right order in 169 of 186 pairs, with a mean error of 47% of the mean difference. The measurements have errors too, and those of different laboratories sometimes differ severalfold. On the 67 that all three have, the median errors are 25% in r²SCAN+rVV10, 26% in PBEsol and 19% in RPBE.", "Against 26 measured adsorption energies of metal atoms, nearly all on metals, r²SCAN+rVV10's median error is 26% (0.53 eV; always guessing the measured median gives 15%), and it binds too strongly in 21. That misses our mark of 10%.", "A harder search from other starts, begun on another potential, was made for 24 random cases of this sort. It changed none of 31 barriers by over 0.03 eV, and 2 more had a value in only one of the searches. Rearranged structures are only met by chance, and it met one over 0.1 eV below the usual search's lowest in 1 of those cases. In one its lowest site was 1.6 eV (20%) higher.", "In 15 random cases on flat metals, two more layers with a finer k-mesh and more vacuum changed barriers by a mean of 0.01 eV (2% of their mean size) and at most 0.03 eV, and adsorption energies by a mean of 0.04 eV (1% or less of their mean size) and at most 0.14 eV. In 1 case the larger cell gave no barrier. In one more the two cells' lowest sites were unlike structures, 2.8 eV apart.", "In 11 random cases on flat metals, a wider cell changed barriers by a mean of 0.01 eV (3% of their mean size) and at most 0.07 eV, and adsorption energies by a mean of 0.04 eV (1% of their mean size) and at most 0.11 eV. In one more the two cells' lowest sites were unlike structures, 1.1 eV apart."], "meanings": "An adsorption energy is from the clean slab and the free atom, and is negative where the atom binds. A barrier for hopping is the highest saddle on the lowest route that was found from the adatom's lowest site to a copy of it, less that site's energy. A structure counts as rearranged, and not as a site, if an atom of the slab has left its place, or if the adatom lies over 2 Å below where it would touch the slab from above (by covalent radii).", "energies_eV": {"barrier for hopping, in the easiest direction": {"RPBE": 0.175, "r²SCAN+rVV10": 0.094}, "adsorption energy": {"RPBE": -5.785, "r²SCAN+rVV10": -6.296}}, "rates_per_second": {"about": "At 25, 100, 250 and 400 °C, for crossing one copy of that saddle from the site that its barrier counts from, by transition-state theory with no tunnelling or recrossing. Every method takes RPBE's prefactors, which treat the adatom alone, on a held slab, as a quantum harmonic oscillator. The prefactors haven't been checked against measurements, and an error of 0.1 eV in a barrier changes a rate 49-fold at 25 °C and 5.6-fold at 400 °C.", "hopping, in the easiest direction": {"prefactor": "2.0e12, 2.0e12, 2.0e12, 2.0e12 (from vibrations of 2.1, 2.1 and 6.2 THz at the site, and 2.1 and 6.1 THz across the saddle)", "note": "The barrier is under 3 kT from 100 °C in r²SCAN+rVV10. The motion is then no longer by separate hops, and the rate is only a scale.", "RPBE": "2.2e9, 8.8e9, 4.2e10, 9.9e10", "r²SCAN+rVV10": "5.2e10, 1.1e11, 2.5e11, 4.0e11"}}, "routes_in_RPBE": {"barrier for hopping, in the easiest direction": "Routes of this height span the whole plane. On the corrected potential one of them has 2 moves, of 1.4 and 1.5 Å, and advances by (-2.5, 0.0) Å."}, "sites_and_saddles_in_RPBE": {"lowest site": {"place": "an hcp hollow (above an atom of the second layer)", "nearest_neighbours_A": "3 Co at 2.38", "height_over_the_clean_slab's_outermost_atom_A": 1.82, "most_displaced_atom_of_the_slab": "Co, by 0.07 Å", "adatom's_Bader_charge_e": 1.03, "adatom's_Hirshfeld_moment_muB_along_the_top_layer's": -0.82, "change_in_the_work_function_eV": -1.21, "atoms_around_the_adatom_A": "Zr 0.00 0.00 0.00; Co -1.32 0.76 -1.83; Co 1.32 0.76 -1.83; Co 0.00 -1.52 -1.83; Co 0.00 2.87 -1.78; Co -2.49 -1.44 -1.78; Co 2.49 -1.44 -1.78; Co 0.00 0.00 -3.80"}, "saddle of the hop": {"energy_over_the_lowest_site_eV": 0.175, "place": "0.3 Å from an fcc hollow (above no atom of the second layer)", "nearest_neighbours_A": "1 Co at 2.33, 1 Co at 2.34, 1 Co at 2.55", "height_over_the_clean_slab's_outermost_atom_A": 1.86, "most_displaced_atom_of_the_slab": "Co, by 0.07 Å", "adatom's_Bader_charge_e": 1.02, "adatom's_Hirshfeld_moment_muB_along_the_top_layer's": -0.84, "change_in_the_work_function_eV": -1.25, "adatom's_rough_share_of_the_motion_along_the_path": 0.94, "atoms_around_the_adatom_A": "Zr 0.00 0.00 0.00; Co 1.32 -0.40 -1.88; Co -1.33 -0.40 -1.88; Co 0.00 1.80 -1.81; Co 0.00 -2.54 -1.80; Co 2.50 1.79 -1.82; Co -2.51 1.79 -1.82; Co 0.00 -1.12 -3.84; Co 2.51 -2.56 -1.85; Co -2.51 -2.56 -1.85; Co 1.26 1.08 -3.85; Co -1.26 1.08 -3.85"}, "other site 1": {"energy_over_the_lowest_site_eV": 0.169, "place": "an fcc hollow (above no atom of the second layer)", "nearest_neighbours_A": "3 Co at 2.39", "height_over_the_clean_slab's_outermost_atom_A": 1.86, "most_displaced_atom_of_the_slab": "Co, by 0.05 Å", "adatom's_Bader_charge_e": 1.02, "adatom's_Hirshfeld_moment_muB_along_the_top_layer's": -0.85, "change_in_the_work_function_eV": -1.26, "atoms_around_the_adatom_A": "Zr 0.00 0.00 0.00; Co 1.30 -0.75 -1.86; Co -1.30 -0.75 -1.86; Co 0.00 1.50 -1.86; Co 0.00 -2.89 -1.82; Co 2.50 1.45 -1.82; Co -2.50 1.45 -1.82; Co 0.00 -1.46 -3.85; Co 1.26 0.73 -3.85; Co -1.26 0.73 -3.85"}}, "clean_surface": {"work_function_eV": {"RPBE": 4.82, "r²SCAN+rVV10": 5.2}, "top_layer's_d_band_centre_from_the_Fermi_level_eV": {"RPBE": {"Co": -1.34}}, "largest_Hirshfeld_moment_of_an_atom_muB": {"RPBE": 1.76, "r²SCAN+rVV10": 1.86}}, "free_atom": {"moment_muB": {"RPBE": 2.0, "r²SCAN+rVV10": 4.0}, "note": "Each is that method's lowest state, while the real atom has 2 unpaired electrons (by ASE's table)."}, "run_times": ["r²SCAN+rVV10 relaxation of a bulk metal in the DFT code (1 atoms): 13 s on 8 vCPUs (AMD EPYC).", "r²SCAN+rVV10 relaxation of a clean slab (64 atoms): 470 s on 16 vCPUs (AMD EPYC).", "RPBE relaxation of a bulk metal in the DFT code (1 atoms): 6 s on 8 vCPUs (AMD EPYC).", "RPBE relaxation of a clean slab, 2 runs (64 atoms): 52 to 285 s each on 16 vCPUs (Intel Xeon).", "search for sites and paths on the learned potential PET-OMat-S v1.0.0 (65 atoms): 246 s on 8 vCPUs (AMD EPYC).", "RPBE single points that steer the search in the DFT code, 3 runs (65 atoms): 14 to 19 s each on one H100.", "search for sites and paths on the learned potential PET-OMat-S v1.0.0, corrected to the DFT points so far, 3 runs (65 atoms): 71 to 143 s each on 8 vCPUs (Intel Xeon).", "RPBE points that settle a minimum, and its search for lower states, in the DFT code, 2 runs (65 atoms): 27 to 32 s each on one H100.", "RPBE points that settle a saddle, and its search for lower states, in the DFT code (65 atoms): 35 s on one H100.", "RPBE single point of a clean slab, with the search for lower states, in the DFT code (64 atoms): 154 s on 16 vCPUs (AMD EPYC).", "RPBE states of a free atom in the DFT code (1 atoms): 22 s on 8 vCPUs (AMD EPYC).", "RPBE single points for the adatom's vibrations in the DFT code, 2 runs (65 atoms): 25 to 42 s each on one H100.", "r²SCAN+rVV10 single point of a clean slab, with the search for lower states, in the DFT code (64 atoms): 532 s on 16 vCPUs (Intel Xeon).", "r²SCAN+rVV10 states of a free atom in the DFT code (1 atoms): 112 s on 8 vCPUs (AMD EPYC).", "r²SCAN+rVV10 points that settle a minimum, and its search for lower states, in the DFT code, 2 runs (65 atoms): 42 to 65 s each on one H100.", "r²SCAN+rVV10 points that settle a saddle, and its search for lower states, in the DFT code (65 atoms): 54 s on one H100."]}